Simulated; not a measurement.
{"formula": "InMoO4F", "space_group": "C2/m", "property": "Seebeck coefficient against doping and temperature", "of": {"carriers": "electrons"}, "method": {"name": "Boltzmann equation at a constant relaxation time, on r²SCAN's bands with spin–orbit coupling", "program": "The DFT code and BoltzTraP2 26.3.1", "known_error": "In our only tests with gaps over 1 eV in r²SCAN, on three oxides and TiCoSb, whose gaps reach 2.2 eV, it fell short of all 14 measured coefficients, typically by a third."}, "notes": ["BoltzTraP2 interpolated the bands from 215 k-points that symmetry leaves distinct, and misses further points near the edges by about 1 meV.", "Each mass is that of one parabolic band with as many electrons and the same conductivity or Seebeck coefficient.", "The values without an axis are for grains of all orientations side by side. In so low a symmetry the axes are the conductivity's principal ones, which are found anew at each doping and temperature.", "While one sign of carrier conducts, the coefficient depends on how the relaxation time changes with energy, and not on its length. The second set of values has scattering in proportion to the density of states, which in doped crystals missed measurements by more, nearly always falling short, and sometimes had the wrong sign.", "The highest power factor is sought among the dopings of 10¹⁷ to 10²¹ per cm³ that give the coefficient the carriers' own sign, and leave the Fermi level within 0.5 eV of the gap.", "Doping only moves the Fermi level in the static crystal's bands, which is crude at 10²¹ per cm³. Phonon drag and polarons are left out, and whether the crystal can be so doped or so heated isn't calculated.", "The remaining notes are on the crystal's structure and ground state.", "In a wide-gap oxide of Ti, V, Nb, Ta, Mo or W, the gap in r²SCAN is typically 0 to 15% below the measured edge of absorption, by our tests."], "structure": {"cell": {"a": 9.12, "b": 7.111, "c": 8.346, "beta": 118.08}, "sites": [["In", "4i", 0.1782, 0, 0.1925], ["Mo", "4i", 0.3617, 0, 0.7035], ["O", "4i", 0.2234, 0, 0.468], ["O", "4i", 0.4331, 0, 0.2636], ["O", "8j", 0.1721, 0.2986, 0.1957], ["F", "4i", 0.0833, 0, 0.9089]], "relaxed_in": "r²SCAN", "starting_structure": "a calculated one from the Alexandria database"}, "values": {"net_doping_per_cm3": [1e+18, 1e+19, 1e+20, 1e+21], "seebeck_coefficient_microvolt_per_K": {"300 K": [-690, -492, -295, -111], "600 K": [-752, -554, -355, -158], "900 K": [-776, -578, -379, -177]}, "seebeck_coefficient_with_scattering_by_density_of_states_microvolt_per_K": {"300 K": [-654, -456, -263, -97], "600 K": [-737, -539, -341, -152], "900 K": [-768, -570, -371, -173]}, "seebeck_coefficient_by_axis_microvolt_per_K": {"best conducting": {"300 K": [-697, -499, -302, -116], "600 K": [-760, -562, -364, -166], "900 K": [-783, -585, -386, -184]}, "second": {"300 K": [-689, -491, -295, -110], "600 K": [-745, -546, -348, -146], "900 K": [-765, -566, -367, -164]}, "third": {"300 K": [-660, -462, -264, -78], "600 K": [-715, -516, -318, -119], "900 K": [-744, -545, -346, -146]}}, "conductivity_over_relaxation_time_1e18_per_ohm_m_s": {"300 K": [0.0086, 0.086, 0.85, 7.9], "600 K": [0.0076, 0.076, 0.76, 7.1], "900 K": [0.0067, 0.067, 0.66, 6.2]}, "conductivity_over_relaxation_time_by_axis_1e18_per_ohm_m_s": {"best conducting": {"300 K": [0.017, 0.17, 1.7, 16], "600 K": [0.016, 0.16, 1.6, 15], "900 K": [0.014, 0.14, 1.4, 14]}, "second": {"300 K": [0.0051, 0.051, 0.5, 4.7], "600 K": [0.0044, 0.044, 0.44, 4.0], "900 K": [0.0037, 0.037, 0.36, 3.3]}, "third": {"300 K": [0.004, 0.04, 0.39, 2.8], "600 K": [0.0027, 0.027, 0.26, 2.1], "900 K": [0.002, 0.02, 0.2, 1.6]}}, "fermi_level_above_the_conduction_band_bottom_eV": {"300 K": [-0.15, -0.09, -0.02, 0.06], "600 K": [-0.34, -0.22, -0.1, 0.04], "900 K": [-0.56, -0.38, -0.2, 0.0]}, "conductivity_mass_in_electron_masses": {"300 K": [3.3, 3.3, 3.3, 3.6], "600 K": [3.7, 3.7, 3.7, 3.9], "900 K": [4.2, 4.2, 4.2, 4.5]}, "seebeck_mass_in_electron_masses": {"300 K": [4.6, 4.6, 4.5, 4.1], "600 K": [3.7, 3.7, 3.7, 3.3], "900 K": [3.0, 3.0, 2.9, 2.6]}, "highest_power_factor_over_relaxation_time_1e10_W_per_m_K2_s": {"300 K": 11, "600 K": 18, "900 K": 20}, "doping_at_that_power_factor_per_cm3": {"300 K": 5e+20, "600 K": 8e+20, "900 K": 9e+20}, "seebeck_coefficient_at_that_power_factor_microvolt_per_K": {"300 K": -166, "600 K": -181, "900 K": -191}, "gap_of_these_bands_eV": 4.39}, "ground_state": {"method": "r²SCAN", "program": "dft", "energy_above_hull_meV_per_atom": 11, "magnetic_order": "none"}, "notes_on_the_results": {"notes": ["The bands have a gap of 4.39 eV, against a gap of 4.39 eV without spin–orbit coupling.", "Within 0.3 eV of their bottom, the conduction bands have minima at a point near k = (0.75, 0, −0.06) (2 valleys). Here k is in the reciprocal axes of the conventional cell. Valleys with a barrier of under 15 meV between them count as one."]}, "run_times": {"this_property": ["r²SCAN+SOC single point with band energies, 2 runs (14 atoms, 45 k-points): 14 s (bands at 55 k-points) and 45 s (bands at 200 k-points) on 16 vCPUs (AMD EPYC).", "BoltzTraP2, band interpolation and Boltzmann transport (14 atoms, 16 bands, 215 irreducible k-points): 6 s on 4 vCPUs (Intel Xeon).", "BoltzTraP2, band interpolation and search for valleys (14 atoms, 16 bands, 215 irreducible k-points): 2 s on 4 vCPUs (Intel Xeon).", "Together these used 16 vCPU-minutes."]}}